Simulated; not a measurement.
{"formula": "MoRhPt", "space_group": "Imm2", "property": "Bader charges", "method": {"name": "r²SCAN, with Bader's analysis of the density", "program": "our DFT code", "known_error": "In our tests on over 100 crystals, our DFT code's and VASP's mean charges of an element differed by 0.01 e in the median, and by about 0.3 e at most, in perchlorates, where our DFT code's match a calculation with all the electrons."}, "notes": ["A Bader charge is not an oxidation state: in a salt it's usually smaller, and in an alloy it also counts how the atoms share the space.", "Our own script averages the atoms' charges, and gives any maximum of the density on a bond between two like atoms of a non-metal or metalloid to those atoms.", "Electrons between the atoms, as in an electride, count as an atom's unless the density has a maximum there.", "The values leave out spin–orbit coupling."], "values": {"mean_charges_e": {"Mo": 0.98, "Rh": -0.32, "Pt": -0.67}, "mean_basin_volumes_Å3": {"Mo": 12.7, "Rh": 14.6, "Pt": 16.7}}, "structure": {"cell": {"a": 2.731, "b": 3.887, "c": 8.294}, "sites": [["Mo", "2a", 0, 0, 0], ["Rh", "2a", 0, 0, 0.3414], ["Pt", "2a", 0, 0, 0.6692]], "relaxed_in": "r²SCAN", "starting_structure": "a calculated one from the Alexandria database"}, "ground_state": {"method": "r²SCAN", "program": "our DFT code", "energy_above_hull_meV_per_atom": 1, "magnetic_order": "none"}, "run_times": {"this_property": ["Our DFT code, r²SCAN single point with Bader charges (3 atoms, 4,608 k-points): 32 s on 4 vCPUs (AMD EPYC)."]}}